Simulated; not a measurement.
{"formula": "Pd6Cu2Sn", "space_group": "C2/m", "property": "electric field gradients and quadrupole couplings", "method": {"name": "r²SCAN", "program": "our DFT code", "known_error": "In our tests on 74 crystals, 83 quadrupole couplings of various elements lay typically 10% from the measured ones, and within 25% four times in five, though small ones can be far off."}, "notes": ["The gradients are for atoms at rest. Vzz is the tensor's principal value of largest size. A coupling is the size of eQVzz/h, for the isotope's tabulated quadrupole moment Q (Stone, IAEA, INDC(NDS)-0833, 2021). A site's number counts its element's sites in the structure's order.", "Spin–orbit coupling is left out, which can move the gradients at and beside Sn. In our tests it moved some heavy elements' by next to nothing, and Bi's in Bi₂Se₃ by over half."], "caution": "Some of these results are doubtful; see the notes after them.", "structure": {"cell": {"a": 8.433, "b": 4.019, "c": 8.107, "beta": 105.09}, "sites": [["Pd", "4i", 0.0051, 0, 0.3287], ["Pd", "4i", 0.3352, 0, 0.447], ["Pd", "4i", 0.339, 0, 0.1089], ["Cu", "4i", 0.3202, 0, 0.7635], ["Sn", "2a", 0, 0, 0]], "relaxed_in": "r²SCAN", "starting_structure": "a calculated one from the Alexandria database"}, "values": {"sites": {"Pd1": {"Vzz_1e21_V_per_m2": 4.79, "asymmetry": 0.43, "isotope": "105Pd", "quadrupole_coupling_size_MHz": 76.5, "highest_NQR_line_MHz": 22.2}, "Pd2": {"Vzz_1e21_V_per_m2": -1.16, "asymmetry": 0.34, "isotope": "105Pd", "quadrupole_coupling_size_MHz": 18.5, "highest_NQR_line_MHz": 5.44}, "Pd3": {"Vzz_1e21_V_per_m2": 6.11, "asymmetry": 0.46, "isotope": "105Pd", "quadrupole_coupling_size_MHz": 97.5, "highest_NQR_line_MHz": 28.2}, "Cu": {"Vzz_1e21_V_per_m2": -1.37, "asymmetry": 0.4, "Vzz_axis": "at 46° to its shortest bond (to Pd)", "isotope": "63Cu", "quadrupole_coupling_size_MHz": 7.3, "highest_NQR_line_MHz": 3.75}, "Sn": {"Vzz_1e21_V_per_m2": -8.04, "asymmetry": 0.2}}}, "ground_state": {"method": "r²SCAN", "program": "our DFT code", "energy_above_hull_meV_per_atom": 36, "magnetic_order": "none"}, "notes_on_the_results": {"notes": ["By Löwdin's projections, Cu's d orbitals hold 9.78 electrons, and dxy + dx²−y² − (dxz + dyz)/2 − dz² is −0.01, with z along the axis of Vzz. These counts move charge from anions to cations, so they compare only between sites with like neighbours, and to about 0.03 electron. A positive imbalance makes Vzz more positive, but uneven p orbitals, which aren't counted, often outweigh it.", "The gradient at Pd1, Pd2 and Pd3 is what is left of large parts that cancel. In our repeats of gradients over 0.3 × 10²¹ V/m² that passed our other checks, our DFT code's and VASP's sizes differed by over a quarter at 3 of 36 sites of Pd and 12 of 55 of Pt.", "At Pd1, Pd2, Pd3 and Sn, a coarser mesh of k-points may change the gradient by up to a quarter, or by 0.04 × 10²¹ V/m² where it is small."]}, "run_times": {"this_property": ["Our DFT code, r²SCAN single point with electric field gradients, 2 runs (9 atoms): 29 s (1,512 k-points) and 55 s (3,072 k-points) on 16 vCPUs (AMD EPYC).", "Our DFT code, r²SCAN single point (9 atoms, 675 k-points): 20 s on 16 vCPUs (AMD EPYC).", "Together these used 28 vCPU-minutes."]}}